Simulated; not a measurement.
{"formula": "AgTcCl6", "space_group": "C2/m", "property": "band gap", "method": {"name": "HSE06, without phonons or spin–orbit coupling", "program": "dft", "known_error": "In our one test on a magnet of a 4d or 5d metal HSE06's gap was about 2 eV wider than the measured one, and in 44 magnetic insulators of 3d metals it missed by 0.7 eV on average."}, "notes": ["Whether the gap is direct is judged in the zone of the magnetic cell, which is twice as large as the crystal's primitive cell and folds its bands.", "The remaining notes are on the crystal's structure and ground state.", "Without a U, r²SCAN+rVV10 can turn an insulating oxide or halide with moments into a metal.", "r²SCAN+rVV10 can give a metal moments that are too large, or that the real one lacks, and can choose the wrong order."], "caution": "The crystal's structure or ground state is in some doubt; see the notes after the results.", "structure": {"cell": {"a": 6.323, "b": 10.384, "c": 6.259, "beta": 111.86}, "sites": [["Ag", "2a", 0, 0, 0], ["Tc", "2d", 0, 0.5, 0.5], ["Cl", "4i", 0.2765, 0, 0.7208], ["Cl", "8j", 0.2361, 0.3381, 0.741]], "relaxed_in": "r²SCAN+rVV10", "starting_structure": "a calculated one from the Alexandria database"}, "values": {"band_gap_eV": 0.56, "gap_type": "indirect", "least_direct_gap_eV": 1.02}, "ground_state": {"method": "r²SCAN+rVV10", "program": "dft", "energy_above_hull_meV_per_atom": 26, "band_gap_eV": 0.0, "magnetic_order": "antiferromagnetic"}, "notes_on_the_results": {"notes": ["The structure was relaxed as a metal's, since r²SCAN+rVV10 leaves it no gap.", "The remaining notes are on the crystal's structure and ground state.", "The crystal lies 26 meV per atom above another structure of this formula, one from our own calculations in space group Pc."]}, "run_times": {"this_property": ["HSE06 single point with band energies, 2 runs (16 atoms, 48 k-points, bands at 8 k-points, spin-polarised): 33 to 46 s each on 32 vCPUs (Intel Xeon).", "PBEsol+U single point, 6 runs (16 atoms, 8 k-points, spin-polarised): 8 to 13 s each on 4 vCPUs (Intel Xeon), summing to 63 s.", "PBEsol+U search for the lowest filling of the orbitals (16 atoms, 8 k-points, spin-polarised, light settings): 14 s on 4 vCPUs (Intel Xeon).", "Together these used 47 vCPU-minutes."]}}